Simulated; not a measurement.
{"material": "amorphous Si₄₂Al₃₄Sr₂₄ oxide", "nominal_atomic_percent": {"Al": 13.13, "O": 61.39, "Si": 16.22, "Sr": 9.27}, "how_its_cells_were_made": "The learned potential PET-MAD-S 1.6 cooled 6 melts of about 99 atoms (starting temperature 3900 to 4400 K) at 86 to 96 K/ps, with its pressure corrected to DFT's, to 45% of their starting temperature, and then to 300 K in a few ps. VASP, in r²SCAN+rVV10 without spin, then relaxed each glass's atoms and volume at 0 K. Springs kept the hot anions from pairing. So fast a quench leaves more disorder than a real glass has, and the composition may really crystallise or unmix.", "cell": "Number 6 of 6. One cell's values scatter about the glass's.", "atoms_in_the_cell": {"Al": 14, "O": 62, "Si": 16, "Sr": 9}, "structure": {"method": "A learned potential's quench, last relaxed in r²SCAN+rVV10 by our DFT code.", "cubic_cell_side_angstrom": 11.18, "positions_angstrom": {"Al": [[0.35, 7.07, 9.29], [5.94, 6.01, 10.07], [0.43, 9.1, 10.98], [7.68, 5.71, 7.72], [2.32, 3.43, 6.93], [5.06, 4.55, 2.78], [4.46, 1.71, 5.97], [8.11, 4.02, 2.95], [9.13, 0.92, 9.14], [0.74, 2.04, 8.72], [2.69, 6.49, 7.48], [3.26, 9.77, 1.19], [1.06, 8.53, 5.56], [2.07, 0.35, 10.2]], "O": [[1.94, 7.88, 6.93], [7.68, 1.27, 8.2], [1.37, 6.99, 4.44], [8.7, 4.54, 8.49], [6.89, 6.77, 8.81], [10.2, 2.17, 8.67], [9.79, 10.56, 8.54], [10.34, 7.02, 7.96], [3.2, 8.06, 1.47], [0.52, 7.38, 11.08], [6.5, 3.63, 2.33], [7.22, 9.98, 7.22], [3.54, 10.61, 2.67], [8.11, 7.69, 0.98], [1.45, 2.05, 3.1], [7.65, 10.09, 1.28], [5.54, 5.17, 4.41], [3.71, 0.63, 9.85], [6.94, 5.4, 0.19], [9.94, 1.08, 4.78], [8.36, 6.55, 6.35], [4.12, 3.24, 7.28], [3.77, 0.41, 4.96], [4.38, 5.88, 1.94], [2.03, 5.15, 6.41], [8.79, 5.4, 2.11], [5.47, 4.44, 9.34], [3.76, 3.39, 2.91], [1.21, 0.16, 8.6], [4.89, 7.12, 10.83], [2.87, 2.75, 5.3], [6.14, 10.76, 9.42], [1.92, 9.69, 4.53], [0.51, 8.94, 9.17], [7.83, 8.64, 3.58], [8.72, 0.72, 10.85], [4.33, 5.93, 7.51], [11.13, 5.02, 9.43], [9.79, 0.35, 2.14], [4.52, 9.02, 4.66], [4.65, 9.94, 0.21], [6.42, 4.56, 6.87], [0.92, 2.38, 6.94], [9.25, 6.14, 10.59], [10.06, 9.73, 0.23], [5.82, 8.11, 2.04], [7.63, 0.64, 3.69], [9.37, 3.57, 10.95], [1.79, 10.19, 0.2], [5.72, 2.6, 5.1], [5.29, 0.78, 7.17], [1.99, 3.56, 8.78], [1.45, 4.5, 3.92], [1.68, 4.54, 0.2], [1.08, 1.73, 10.47], [7.93, 4.07, 4.75], [0.27, 10.0, 6.56], [9.23, 2.72, 2.78], [10.42, 8.04, 5.47], [5.65, 1.2, 0.38], [1.99, 6.19, 9.1], [10.75, 5.44, 5.74]], "Si": [[9.98, 6.81, 6.39], [0.15, 10.17, 8.13], [9.59, 4.69, 9.87], [1.1, 5.58, 5.1], [9.06, 10.83, 0.85], [4.64, 7.31, 1.23], [6.39, 4.04, 5.22], [7.36, 8.67, 2.07], [5.05, 0.08, 10.57], [3.48, 10.12, 4.25], [9.08, 1.22, 3.4], [6.53, 0.11, 7.88], [8.3, 6.09, 0.75], [1.55, 4.72, 9.82], [2.42, 3.12, 3.75], [4.98, 4.5, 7.81]], "Sr": [[8.81, 10.05, 5.38], [1.65, 6.29, 1.87], [7.93, 8.89, 9.48], [9.64, 2.99, 6.46], [5.46, 1.16, 2.79], [0.04, 2.64, 1.18], [6.15, 7.57, 5.02], [7.01, 2.91, 10.85], [1.13, 0.71, 5.13]]}}, "density": {"method": "The volume that VASP's r²SCAN+rVV10 gave after the learned potential's quench.", "known_error": "It was 4% from the measured density (root mean square) in 45 oxide glasses and dense films.", "g_per_cm3": 3.1}, "thermal_conductivity": {"method": "Calculated by the harmonic theory of Allen and Feldman, in r²SCAN+rVV10 without spin, by our plane-wave PAW DFT code. That relaxed the cell's atoms again at its volume, to 0.003 eV/Å, and found its force constants by perturbation theory, at 500 eV and Γ. They were interpolated to 4×4×4 wavevectors, with the long-ranged forces of the Born charges. A mode's diffusivity sums its couplings to the others by the heat flux, and we gave that sum's delta function a Gaussian's standard deviation of 1.4 meV, which is four spacings of the lower half of the modes. The modes have Bose–Einstein statistics, and the structure is frozen at every temperature. Anharmonicity, the long free paths of sound waves, any electrons' heat and a film's interfaces are left out.", "known_error": "It usually reads low, and it failed its check on films. For about 55 bulk oxide glasses at room temperature, it gave a median 0.8 of the measured value, and 0.65 to 1.1 for eight in ten. About a quarter of those were measured as diffusivities, which we multiplied by our own heat capacities. For 19 oxide and nitride films the median was 0.8 too, but that range was 0.5 to 1.6, and it predicted the changes between one laboratory's films no better than assuming none. In–Zn and In–Ga–Zn oxides read 0.45 to 0.75, and no oxide of Hf or Zr could be checked. Other temperatures are nearly unchecked, and the cold values can be much lower still, as Si₃N₄'s was at 100 K.", "at_300_k_w_per_m_k": 0.763, "along_x_y_and_z_at_300_k_w_per_m_k": [0.756, 0.779, 0.753], "by_temperature_w_per_m_k": {"100 K": 0.383, "150 K": 0.529, "200 K": 0.632, "250 K": 0.707, "300 K": 0.763, "400 K": 0.838, "500 K": 0.883, "600 K": 0.912}}, "dielectric_response": {"method": "Perturbation theory in r²SCAN+rVV10 by our DFT code, on a shifted 2×2×2 mesh, with the ions' part from the harmonic modes at Γ. One soft mode can dominate that part in a cell.", "known_error": "These weren't themselves checked against measurements. In 356 oxide cells both constants were a median 2% above those of a method in VASP, whose static constant erred by about 25% against measured oxides. That one was 1.6 to 1.8 times too high for five of nine films with much La or Zr, and only 0.4 to 0.6 of the four highest measured constants, those of Nb₂O₅, SrTa₂O₆, LaLuO₃ and a bismuth borate.", "electronic_dielectric_constant": 2.54, "static_dielectric_constant": 9.28, "mean_born_charges_e": {"Al": 2.65, "O": -1.74, "Si": 3.05, "Sr": 2.44}}, "run_times": ["r²SCAN+rVV10 relaxation, perturbation theory with a field and Allen–Feldman sums in our DFT code (101 atoms): 376 s on 16 vCPUs (AMD EPYC)."]}